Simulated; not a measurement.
{"formula": "AgGaTe2", "space_group": "P-4m2", "property": "surface energy and work function", "of": {"face": "(1 0 0)", "terminations": ["AgTe, with GaTe at 2.15 Å beneath it as cut", "GaTe, with AgTe at 2.15 Å beneath it as cut"]}, "method": {"name": "r²SCAN+rVV10 on a slab", "program": "dft", "known_error": "In our r²SCAN tests, work functions were 0.2 eV too low on average and up to 0.7 (37 faces of 16 crystals), and five elements' mean surface energies within 21% of measurement; compounds' are untested."}, "notes": ["The surface stress is rough: in our test on one face of a metal, it went from 0.8 to 1.9 N/m with the mesh and the thickness.", "The cut breaks 3.6 Ag–Te (2.75 Å) and 3.6 Ga–Te (2.65 Å) bonds per nm², for the two new faces together.", "The slab's two sides differ, so its energy and stress are their means, and any pair of numbers is in the order of the terminations.", "The slab is bare and stoichiometric. A learned potential (PET-OMat) chose its cut and starting positions, from which r²SCAN+rVV10 relaxed it, with its middle held. A reconstruction may have been missed, and no other thickness was tried.", "The values leave out spin–orbit coupling.", "The remaining notes are on the crystal's structure and ground state.", "r²SCAN+rVV10 puts Cu's and Ag's filled d levels too high, so such a compound's gap is typically 0.6 to 1.1 eV too narrow, and can close."], "caution": "Some of these results are doubtful; see the notes after them.", "values": {"mean_surface_energy_J_per_m2": 0.49, "work_function_eV": [5.24, 4.29], "mean_tensile_surface_stress_averaged_over_directions_N_per_m": 0.8, "outer_atoms_move_out_from_slab_middle_A": [{"Ag": -0.65, "Te": 0.11}, {"Ga": -0.87, "Te": 0.43}]}, "structure": {"cell": {"a": 4.306, "c": 6.51}, "sites": [["Ag", "1a", 0, 0, 0], ["Ga", "1c", 0.5, 0.5, 0.5], ["Te", "2g", 0, 0.5, 0.262]], "relaxed_in": "r²SCAN+rVV10", "starting_structure": "a calculated one from the Materials Project", "slab": {"atoms": 16, "thickness_A": 17.2, "surface_cell": {"a": 4.31, "b": 6.51, "gamma": 90.0}}}, "ground_state": {"method": "r²SCAN+rVV10", "program": "dft", "energy_above_hull_meV_per_atom": 32, "magnetic_order": "none"}, "notes_on_the_results": {"notes": ["Relaxing moves Ga atoms by up to 1.2 Å, so the values are of a face that has rearranged, and may no longer end as it was cut.", "Another cut of this face, which the learned potential puts about as low or lower, wasn't calculated to the end or failed a check.", "The remaining notes are on the crystal's structure and ground state.", "The crystal lies 32 meV per atom above another structure of this formula, a measured one (COD 1509354) in space group I-42d."]}, "run_times": {"this_property": ["The learned potential PET-OMat, first guess at the structure, which DFT may not use (4 atoms): 7 s on 4 vCPUs (AMD EPYC).", "The learned potential PET-OMat, screening and relaxations of candidate slabs, 3 runs (at most 112 atoms): from 34 s (1 face) to 3.3 min (12 faces) on 16 vCPUs (AMD EPYC), summing to 4.5 min.", "r²SCAN+rVV10 relaxation in a fixed cell, 4 runs (cell with vacuum): from 23 s (16 atoms, 36 k-points, 6 steps) to 1.9 min (32 atoms, 27 k-points, 7 steps) on 16 vCPUs (AMD EPYC), summing to 4.5 min.", "r²SCAN+rVV10 single point, 7 runs: from 10 s (8 atoms, 810 k-points) to 69 s (32 atoms, 65 k-points, cell with vacuum) on 16 vCPUs (AMD EPYC), summing to 3.5 min.", "r²SCAN+rVV10 single point (4 atoms, 1,872 k-points): 40 s on 4 vCPUs (AMD EPYC).", "r²SCAN+rVV10 single point with band energies (16 atoms, 81 k-points, bands at 10 k-points, cell with vacuum): 22 s on 16 vCPUs (AMD EPYC).", "Together these used 3.5 vCPU-hours.", "These runs were for 4 cuts of its faces together."]}}